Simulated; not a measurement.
{"formula": "Sc3RhO6", "space_group": "R-3", "property": "effective masses", "method": {"name": "r²SCAN without spin–orbit coupling or phonons, as the bare bands' conductivity masses, averaged over each edge's carriers at 300 K", "program": "The DFT code and BoltzTraP2 26.3.1"}, "notes": ["A carrier's mass is the harmonic mean over directions.", "The distance to the next band is the least at one k-point, among the states within 0.1 eV of the edge.", "Coordinates of k are in the reciprocal axes of the conventional cell.", "The remaining notes are on the crystal's structure and ground state.", "In our tests on compounds of Rh, Ir, Pd, Pt or Au with oxygen or a halogen, the gap in r²SCAN was typically 30 to 50% narrower than HSE06's, which may itself be too wide."], "caution": "Some of these results are doubtful; see the notes after them.", "structure": {"cell": {"a": 8.832, "c": 10.318}, "sites": [["Sc", "18f", 0.0429, 0.2665, 0.2051], ["Rh", "3a", 0, 0, 0], ["Rh", "3b", 0, 0, 0.5], ["O", "18f", 0.0226, 0.2135, 0.4009], ["O", "18f", 0.0278, 0.1871, 0.8724]], "relaxed_in": "r²SCAN", "starting_structure": "a calculated one from the Alexandria database"}, "values": {"electron_mass_mₑ": 3.3, "electron_masses_by_direction_mₑ": {"in the ab plane": 3.4, "along c": 3.2}, "electron_density_of_states_mass_mₑ": 6.7, "effective_density_of_conduction_states_at_300_K_per_cm3": 4.3e+20, "conduction_bottom_at": "zone-boundary point k = (0.5, 0.5, 0)", "distance_to_the_next_conduction_band_eV": 0.0, "hole_mass_mₑ": 3.7, "hole_masses_by_direction_mₑ": {"in the ab plane": 3.4, "along c": 4.8}, "hole_density_of_states_mass_mₑ": 7.6, "effective_density_of_valence_states_at_300_K_per_cm3": 5.3e+20, "valence_top_at": "zone-boundary point k = (0.5, 0.5, 0)", "distance_to_the_next_valence_band_eV": 0.04}, "ground_state": {"method": "r²SCAN", "program": "dft", "energy_above_hull_meV_per_atom": 5, "magnetic_order": "none"}, "notes_on_the_results": {"notes": ["The gap of these bands, 2.28 eV, is well under HSE06's with spin–orbit coupling, 3.84, but HSE06 can overstate the gaps of such compounds, so either may be the nearer."], "on_the_method": {"known_error": "We have no test on bands as narrow as its electrons' and holes', whose masses depend strongly on the functional, and whose real carriers often hop as small polarons."}}, "run_times": {"this_property": ["r²SCAN single point with band energies, 5 runs (20 atoms, 54 k-points): from 9 s (bands at 46 k-points) to 18 s (bands at 320 k-points) on 16 vCPUs (AMD EPYC), summing to 73 s.", "BoltzTraP2, band interpolation and Boltzmann transport (20 atoms, 9 bands, 390 irreducible k-points): 7 s on 4 vCPUs (Intel Xeon).", "Together these used 20 vCPU-minutes."]}}